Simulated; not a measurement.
{"step": "Si• + H₂ → Si–H + H", "site": "a dangling bond on Si, backed by two Si and one Ge", "place": "0.8 Å into the Si₀.₅Ge₀.₅ from interface 2, strained Si₀.₅Ge₀.₅(001) under SiO₂", "stack": "SiO₂ on strained Si₀.₅Ge₀.₅(001)", "series": ["a molecule that passivates one dangling bond and frees an H atom (at H110, a dangling bond on Si, backed by two Si and one Ge) in a stack of SiO₂ on strained Si₀.₅Ge₀.₅(001), by the molecule", "the step X• + H₂ → X–H + H (X is the site's own atom), at the dangling bonds in a stack of SiO₂ on strained Si₀.₅Ge₀.₅(001)", "X• + H₂ → X–H + H (X is the site's own atom), at the dangling bond that H110 leaves in a stack of SiO₂ on Si(001) (model 3), and in stacks of the same bonding, by the channel's share of Ge"], "model": "The clean cell has 208 atoms and is 10.9 × 10.9 Å in the plane. It repeats 18 Å of Si₀.₅Ge₀.₅ and 12 Å of amorphous SiO₂, with no vacuum. In the plane the Si₀.₅Ge₀.₅ has r²SCAN's lattice constant of Si (a = 5.444 Å). The alloy is ordered, but its atoms that bond to the film's anions are all Si, and so are those that bear H. Its band edges are those of a 16-atom cell, which in r²SCAN lay within 0.06 eV (about 10% of the gap) of the mean of six random 64-atom ones. The film is one small, fully bonded network of about 2.2 g/cm³, which stands in for the glass. The channel's atoms with one, two and three bonds to O number 2, 5 and 2 at interface 1, and 2, 5 and 0 at interface 2. The cell has the bonds of a model of SiO₂ on Si(001). That is one of 48 networks that were annealed by switching bonds under a model of springs, with six H atoms on chosen sorts of site. The learned potential PET-MAD relaxed the lowest, and r²SCAN chose among eight for a low energy, a clean gap, a small field in the channel and a usual density. The cell was aged until 47 anneals and pushes with PET-MAD proposed nothing that r²SCAN put 0.01 eV lower. r²SCAN then relaxed its atoms and its period. A real interface has many local structures, and this is only one. The disorder of so small a cell leaves a built-in field of about 0.5 V/nm in the film, in HSE06, which shifts its levels with depth.", "method": "Plane-wave PAW DFT in our DFT code, with waves that fade out about a cutoff of 510 eV and end at 561, the one k-point (¼, ¼, ¼) and 0.01 eV of Gaussian smearing. A model of springs sketched routes for this step, with its possible partners and the sides from which they meet. A learned potential followed those, and proposed 2 routes. The meta-GGA r²SCAN took a single point at each one's top, and relaxed the ends of each, with all atoms free in a fixed lattice. It ran a climbing-image nudged elastic band of five inner images on 2 of them, and the one with about the lowest top is given, with a preference for the named bonds and for low ends. The screened hybrid HSE06 then relaxed that route's ends and band again. The values in the double range-separated hybrid HISS and the long-range corrected hybrid LC-ωPBE are single points on HSE06's structures. The values in r²SCAN+rVV10 and the GGA RPBE are single points on r²SCAN's structures. The periodic images of each stage's fitted dipole are removed by this study's own model of layered dielectrics. Every functional's start, top and end were solved with a search for lower electronic states. This is one step at one site of one model, and another mechanism can be lower. The energies have no vibrations, tunnelling or temperature.", "known_errors": "Against 10 measured activation energies of H₂'s reaction with dangling bonds and of the H's loss, with zero-point terms, HSE06 was 0.35 eV off on average (16% of their size). That missed our marks, but beat predicting no change between like cases. The others' mean misses were: HISS 0.36 eV (17%), r²SCAN 0.39 eV (18%). At the Si and Ge of a channel, its barriers counted from H₂ in the gas were on average 0.33 eV too low (21%), and its energies to free an H atom 0.48 eV too high (18%). Some of the measured barriers count from H₂ dissolved in the oxide, which could move that first error by 0.1 eV (6%) either way. Those are all in Si, SiGe, SiC or SiO₂, and no other material's, passivant's or step's energy was checked. In 162 cases drawn at random, a wider search from another seed found a top over 0.1 eV lower in r²SCAN for 11, by up to 1.05 eV (65% of its barrier). In 124 cases, VASP's r²SCAN barrier on the same structures differed by 0.01 eV on average (0.9%). A site alone was relaxed once from the clean stack's structure, with no search for lower forms. ", "notes": ["In HSE06 and r²SCAN the H that is given off ends bonded to Si8, and not as a free atom.", "In HSE06, HISS and LC-ωPBE the end has spin or a change of bonds elsewhere in the stack. Its energy then depends on this thin cell, so no barrier or reaction energy uses it.", "In r²SCAN, r²SCAN+rVV10 and RPBE the end has a hole in the stack's own bands, or on atoms further from the site. Its energy then may depend on this thin cell, so no barrier or reaction energy uses it."], "conventions": "The reaction energy is the end's less the start's. Each is this route's own local minimum, with the reactants or the products side by side, and their lowest form can lie well under it. Atoms keep their numbers in the clean stack, but for added ones and the site's own H, which follow those, and z runs across the layers. Each near atom is given in one periodic image, so a bond may cross the cell's edge. An IAO charge is an atom's charge in our DFT code's intrinsic atomic orbitals.", "bonds_in_HSE06": {"broken": ["Si8–Ge11", "H209–H210"], "formed": ["Si7–H209", "Si8–H210"]}, "barrier_eV": {"HSE06": 1.05, "HISS": 1.14, "LC-ωPBE": 1.13, "r²SCAN": 1.04, "r²SCAN+rVV10": 1.03, "RPBE": 1.02}, "eV over the neutral dangling bond alone and H₂ in the gas": {"start": {"HSE06": 0.31, "HISS": 0.26, "LC-ωPBE": 0.3, "r²SCAN": 0.26, "r²SCAN+rVV10": 0.17, "RPBE": 0.57}, "top": {"HSE06": 1.36, "HISS": 1.41, "LC-ωPBE": 1.43, "r²SCAN": 1.3, "r²SCAN+rVV10": 1.2, "RPBE": 1.59}}, "eV over the neutral passivated site alone and a free H atom": {"start": {"HSE06": -0.85, "HISS": -0.82, "LC-ωPBE": -0.71, "r²SCAN": -1.01, "r²SCAN+rVV10": -1.08, "RPBE": -0.83}, "top": {"HSE06": 0.2, "HISS": 0.33, "LC-ωPBE": 0.42, "r²SCAN": 0.02, "r²SCAN+rVV10": -0.04, "RPBE": 0.19}}, "reaction_energy_between_the_separated_parts_eV": {"HSE06": 1.16, "HISS": 1.08, "LC-ωPBE": 1.01, "r²SCAN": 1.27, "r²SCAN+rVV10": 1.24, "RPBE": 1.4}, "agreement_of_the_functionals": {"spread_of_the_barrier": "0.12 eV, or 11% of HSE06's barrier"}, "paths": {"HSE06": {"distance_along_it_angstrom": [0.0, 0.3, 1.75, 2.91, 4.03, 5.09, 6.11], "uncorrected_energy_eV": [0.0, 0.01, 0.13, 1.05, 0.13, 0.15, 0.01], "lengths_angstrom": {"Si7–H209": [2.63, 2.61, 2.34, 1.55, 1.47, 1.48, 1.47], "Si8–Ge11": [2.41, 2.4, 2.4, 2.41, 2.38, 2.6, 3.18], "Si8–H210": [3.19, 3.19, 3.27, 2.63, 2.5, 1.58, 1.5], "H209–H210": [0.74, 0.74, 0.74, 1.14, 2.28, 2.47, 2.75]}}, "r²SCAN": {"distance_along_it_angstrom": [0.0, 0.85, 1.88, 3.05, 4.17, 5.3, 6.31], "uncorrected_energy_eV": [0.0, 0.04, 0.13, 1.04, 0.06, 0.09, -0.04], "lengths_angstrom": {"Si7–H209": [2.64, 2.6, 2.36, 1.55, 1.47, 1.48, 1.47], "Si8–Ge11": [2.41, 2.41, 2.41, 2.41, 2.39, 2.6, 3.12], "Si8–H210": [3.21, 3.35, 3.28, 2.64, 2.55, 1.59, 1.51], "H209–H210": [0.74, 0.74, 0.74, 1.14, 2.27, 2.47, 2.75]}}}, "hydrogen's_vibrations_in_r²SCAN": {"moving_atoms_with_all_others_held": ["H209", "H210"], "harmonic_modes_per_cm": {"start": [180, 249, 270, 433, 486, 4393], "top": ["1234i", 315, 429, 668, 818, 1926], "end": [559, 679, 689, 870, 2056, 2252], "H₂ in the gas": [4437]}, "zero_point_energy_to_add_eV": {"barrier": {"H": -0.115, "D": -0.081}, "top_over_H₂_in_the_gas": {"H": -0.02, "D": -0.01}, "reverse_barrier": {"H": -0.183, "D": -0.129}, "reaction_energy": {"H": 0.068, "D": 0.048}}}, "rates": {"about": "Estimates as (kT/h) exp(−barrier/kT), with any zero-point term above, and with no entropy or tunnelling. They are for atoms that already lie as at that end, so the supply of a reactant isn't in them. A barrier under 0.15 eV has none, nor has a path with no top between its ends, or an end that is held or that lies over a dip. The isotope ratio is from the harmonic partition functions of the modes above. An error of 0.1 eV is a factor of 18 at 125 °C, and of 6 at 400 °C.", "forward at 125 °C": {"log10_per_second": {"HSE06": 1.1, "HISS": -0.1, "LC-ωPBE": 0.1, "r²SCAN": 1.2, "r²SCAN+rVV10": 1.3, "RPBE": 1.5}, "spread_in_decades": 1.6, "rate_over_that_with_D_for_every_moving_H": 4.3}, "forward at 400 °C": {"log10_per_second": {"HSE06": 6.1, "HISS": 5.5, "LC-ωPBE": 5.5, "r²SCAN": 6.2, "r²SCAN+rVV10": 6.3, "RPBE": 6.4}, "spread_in_decades": 0.9, "rate_over_that_with_D_for_every_moving_H": 2.7}}, "electrons_in_HSE06": {"gap of Si₀.₅Ge₀.₅, eV": 0.74, "start": {"iao_charges": {"H209": -0.03, "H210": 0.03, "Si7": 0.0}, "hirshfeld_spins": {"Si7": 0.54}, "localised orbitals over the valence edge of Si₀.₅Ge₀.₅": [{"eV": -0.62, "spin": "up", "filling": 1.0, "largest_shares": {"Si7": 0.29, "Si16": 0.04}}, {"eV": 0.84, "spin": "down", "filling": 0.0, "largest_shares": {"Si7": 0.32, "Si8": 0.06}}]}, "top": {"iao_charges": {"H209": 0.02, "H210": -0.01, "Si7": 0.09}, "hirshfeld_spins": {"H210": 0.29, "Si7": 0.2, "Si16": 0.15, "H209": 0.08}, "localised orbitals over the valence edge of Si₀.₅Ge₀.₅": [{"eV": -0.57, "spin": "up", "filling": 1.0, "largest_shares": {"H210": 0.12, "Si16": 0.09, "H209": 0.06, "Si7": 0.05}}]}, "end": {"iao_charges": {"H209": -0.08, "H210": -0.16, "Si7": 0.13}, "hirshfeld_spins": {"Ge11": 0.38, "Si3": 0.07}}}, "ends_in_HSE06": {"start": [{"atom": "H209", "bonds_angstrom": {"H210": 0.742}}, {"atom": "H210", "bonds_angstrom": {"H209": 0.742}}, {"atom": "Si7", "bonds_angstrom": {"Si16": 2.342, "Ge15": 2.375, "Si8": 2.404}, "bond_angles_degrees": [106.7, 109.6, 112.5]}], "end": [{"atom": "H209", "bonds_angstrom": {"Si7": 1.472}}, {"atom": "H210", "bonds_angstrom": {"Si8": 1.504}}, {"atom": "Si7", "bonds_angstrom": {"H209": 1.472, "Si16": 2.331, "Si8": 2.346, "Ge15": 2.387}, "bond_angles_degrees": [92.9, 96.6, 110.1, 110.6, 117.4, 126.3]}]}, "near_atoms_in_HSE06_angstrom": {"start": {"H210": [1.14, -0.45, -1.51], "H209": [0.62, -0.87, -1.19], "Si7": [0.6, -1.2, 1.42], "O170": [-0.6, 1.52, -2.08], "Si8": [2.21, 0.57, 1.32], "O185": [2.44, 1.09, -0.25], "Ge15": [-1.32, -0.32, 2.5], "O161": [-2.38, 1.54, -0.14], "Si120": [-1.33, 2.45, -0.97], "O155": [-0.23, 3.11, 0.01], "Si4": [-3.0, 0.78, 1.18], "O167": [-2.05, -1.82, -1.96], "O186": [0.15, -3.3, -1.58], "O175": [-1.74, -3.26, 0.24], "Si140": [-0.64, 0.91, -3.58], "Si14": [1.33, 2.29, 2.67], "Si128": [-1.44, -3.21, -1.36], "O159": [0.44, -0.25, -3.89], "Si5": [0.34, 3.9, 1.32], "Si23": [-0.06, 1.01, 4.04], "O146": [2.74, -2.66, -1.8], "Si129": [3.54, 2.09, -0.9], "Si16": [1.38, -3.06, 2.6], "Si116": [1.49, -3.48, -2.46], "Ge11": [4.1, -0.3, 2.52], "O194": [1.2, -2.82, -3.91], "Si118": [1.1, -1.44, -4.77], "Ge24": [2.79, -1.74, 4.0]}, "top, those over 0.1 Å from the start": {"H210": [0.0, 0.0, 0.0], "H209": [0.21, -1.11, -0.18], "Si7": [0.59, -1.16, 1.32]}, "end, those over 0.1 Å from the start": {"H210": [0.14, 1.02, 0.46], "H209": [0.17, -1.68, -0.05], "Si7": [0.53, -1.37, 1.34], "Si8": [1.54, 0.7, 0.9], "O185": [2.41, 1.01, -0.46], "O155": [-0.31, 3.32, -0.06], "O186": [0.07, -3.36, -1.66], "O159": [0.47, -0.28, -3.79], "O146": [2.64, -2.63, -1.71]}}, "other_routes_in_r²SCAN": ["Its top lies 0.03 eV over the given one's."], "run_times": ["r²SCAN relaxation in our DFT code (208 atoms): 57 s on 16 vCPUs (AMD EPYC).", "r²SCAN single point with a search for lower states in our DFT code, 5 runs (207 to 209 atoms): 113 to 322 s each on 16 vCPUs (AMD EPYC, Intel Xeon).", "sketches of the reaction's routes from a model of springs: 4 s on 2 vCPUs (AMD EPYC).", "searches for saddles and their ends with a learned potential, and not DFT (209 atoms): 28 s on one shared H100.", "r²SCAN single point in our DFT code, 2 runs (209 atoms): 71 to 85 s each on 16 vCPUs (AMD EPYC, Intel Xeon).", "r²SCAN relaxation of a reaction's end in our DFT code, 6 runs (207 to 209 atoms): 128 to 773 s each on 16 vCPUs (AMD EPYC, Intel Xeon).", "r²SCAN elastic band in our DFT code, 2 runs (209 atoms): 548 to 999 s each on 32 vCPUs (AMD EPYC).", "HSE06 relaxation in our DFT code (208 atoms): 292 s on 16 vCPUs (AMD EPYC).", "HSE06 single point with a search for lower states in our DFT code, 5 runs (207 to 209 atoms): 30 to 55 s each on one H200.", "HSE06 relaxation of a reaction's end in our DFT code, 3 runs (207 to 209 atoms): 20 to 21 s each on one H200.", "HSE06 elastic band in our DFT code (209 atoms): 214 s on one H200.", "HISS single point with a search for lower states in our DFT code, 4 runs (207 to 209 atoms): 45 to 65 s each on one H200.", "HISS single point with a search for lower states in our DFT code (208 atoms): 64 s on one H100.", "RPBE single point with a search for lower states in our DFT code, 5 runs (207 to 209 atoms): 84 to 182 s each on 16 vCPUs (AMD EPYC, Intel Xeon).", "r²SCAN+rVV10 single point with a search for lower states in our DFT code, 5 runs (207 to 209 atoms): 103 to 266 s each on 16 vCPUs (AMD EPYC, Intel Xeon).", "LC-ωPBE single point with a search for lower states in our DFT code, 5 runs (207 to 209 atoms): 62 to 120 s each on one H200.", "r²SCAN displacements of hydrogen in our DFT code, 3 runs (209 atoms): 470 to 576 s each on 16 vCPUs (AMD EPYC, Intel Xeon)."]}